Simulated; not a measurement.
{"formula": "Hf2S", "space_group": "P6_3/mmc", "property": "surface energy and work function", "of": {"face": "(1 0 -1 0)", "termination": "half a plane of S, with Hf at 0.98 Å beneath it as cut"}, "method": {"name": "r²SCAN on a slab", "program": "dft", "known_error": "In our r²SCAN tests, work functions were 0.2 eV too low on average and up to 0.7 (37 faces of 16 crystals), and five elements' mean surface energies within 21% of measurement; compounds' are untested."}, "notes": ["The surface stress is rough: in our test on one face of a metal, it went from 0.8 to 1.9 N/m with the mesh and the thickness.", "The cut leaves half of one plane on each side, and a face that ends in a whole plane can have very different values.", "The cut breaks 25.2 Hf–Hf (3.06 to 3.38 Å) and 10.1 Hf–S (2.63 Å) bonds per nm², for the two new faces together.", "The slab is bare and stoichiometric. A learned potential (PET-OMat) chose its cut and starting positions, from which r²SCAN relaxed it. A reconstruction may have been missed, and no other thickness was tried.", "The values leave out spin–orbit coupling."], "values": {"surface_energy_J_per_m2": 1.84, "work_function_eV": 4.17, "tensile_surface_stress_averaged_over_directions_N_per_m": 1.0, "outer_atoms_move_out_from_slab_middle_A": {"S": 0.07}}, "structure": {"cell": {"a": 3.381, "c": 11.739}, "sites": [["Hf", "4f", "1/3", "2/3", 0.1005], ["S", "2b", 0, 0, 0.25]], "relaxed_in": "r²SCAN", "starting_structure": "a calculated one from the Materials Project", "slab": {"atoms": 30, "thickness_A": 14.6, "surface_cell": {"a": 3.38, "b": 11.74, "gamma": 90.0}}}, "ground_state": {"method": "r²SCAN", "program": "dft", "energy_above_hull_meV_per_atom": 0, "magnetic_order": "none"}, "run_times": {"this_property": ["The learned potential PET-OMat, first guess at the structure, which DFT may not use (6 atoms): 7 s on 4 vCPUs (Intel Xeon).", "The learned potential PET-OMat, screening and relaxations of candidate slabs, 3 runs (at most 112 atoms): from 32 s (1 face) to 2.3 min (13 faces) on 16 vCPUs, summing to 3.4 min.", "r²SCAN relaxation in a fixed cell, 3 runs (cell with vacuum): from 78 s (12 atoms, 77 k-points, 5 steps) to 4.4 min (30 atoms, 33 k-points, 6 steps) on 16 vCPUs (AMD EPYC), summing to 9.9 min.", "r²SCAN single point, 4 runs: from 29 s (12 atoms, 160 k-points, cell with vacuum) to 3.5 min (30 atoms, 80 k-points, cell with vacuum) on 16 vCPUs, summing to 5.9 min.", "r²SCAN single point, 2 runs (6 atoms, 1,840 k-points): 2.0 to 3.2 min each on 4 vCPUs (Intel Xeon).", "Together these used 5.5 vCPU-hours.", "These runs were for 3 cuts of its faces together."]}}